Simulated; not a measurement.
{"formula": "Sr2Cu6Al3", "space_group": "R-3c", "property": "relaxed structure and formation energy", "method": {"name": "r²SCAN", "program": "dft", "known_error": "On alloys and other crystals with few anions or none in our tests, it missed measured formation enthalpies by 0.05 eV per atom and volumes by 1.5% on average. Its competing phases and elements may have used any of our builds. Put on one zero, their energies agreed within 0.13 meV per atom in nine of ten, but about one magnetic run in fifty ended in another state."}, "notes": ["A learned potential took the relaxation's first steps, and DFT finished it. No distortion of lower symmetry was looked for, except any that an order of spins or orbitals brings, so the crystal may be unstable against one.", "The hull is built from a list of measured and predicted phases of these elements, in the same method. Most of those were relaxed by a learned potential and then loosely by DFT, which in a few left the potential's cell as it was.", "In our tests the cohesive energies of 22 transition metals missed by 0.4 eV per atom on average, and a compound carries its elements' errors in proportion.", "The states at the Fermi level are averaged over about 0.1 eV.", "The formation energy is relative to fcc Sr (ferromagnetic in r²SCAN, unlike the real metal; the moments lower that metal by about 8 meV per Sr atom), fcc Cu and fcc Al.", "Our list of phases has no other structure of this formula, so none was compared."], "structure": {"cell": {"a": 8.017, "c": 20.893}, "sites": [["Sr", "12c", 0, 0, 0.09], ["Cu", "36f", 0.0251, 0.3723, 0.3505], ["Al", "18e", 0.1984, 0, 0.25]], "relaxed_in": "r²SCAN", "before_relaxation": {"source": "a guess, made by putting other elements into a known structure and scaling its cell", "space_group": "R-3c", "cell": {"a": 7.948, "c": 20.879}, "sites": [["Sr", "12c", 0, 0, 0.089], ["Cu", "36f", 0.0187, 0.3734, 0.349], ["Al", "18e", 0.1967, 0, 0.25]]}}, "values": {"formation_energy_eV_per_atom": -0.189, "energy_above_hull_meV_per_atom": 73, "cohesive_energy_eV_per_atom": 3.62, "band_gap_eV": 0.0, "states_at_fermi_level_per_eV_per_atom": 0.33, "unenhanced_sommerfeld_coefficient_mJ_per_K2_per_mol_of_atoms": 0.78, "density_g_per_cm3": 5.46, "volume_Å3_per_atom": 17.62, "magnetic_order": "none", "dimensions_of_bonding": 3, "is_polar": false, "nearest_neighbours_Å": {"Cu–Al": 2.47, "Sr–Cu": 3.11}, "neighbours": {"Sr": "12 Cu (9 at 3.11 to 3.15 and 3 at 3.53 Å), 6 Al (3 at 3.35 and 3 at 3.70 Å) and 1 Sr at 3.76 Å", "Cu": "3 Al (1 at 2.47, 1 at 2.49 and 1 at 2.59 Å), 4 Cu (1 at 2.73, 1 at 2.77 and 2 at 2.82 Å) and 4 Sr (3 at 3.11 to 3.15 and 1 at 3.53 Å)", "Al": "6 Cu (2 at 2.47, 2 at 2.49 and 2 at 2.59 Å), 2 Al at 2.76 Å and 2 Sr at 3.35 Å"}, "lowest_mixture_of_other_formulas": [{"formula": "SrCu2Al", "space_group": "R-3m", "share_of_atoms": 0.618, "formation_energy_eV_per_atom": -0.258, "structure_is_by_analogy": true}, {"formula": "SrCu9Al4", "space_group": "I4/mcm", "share_of_atoms": 0.318, "formation_energy_eV_per_atom": -0.254, "structure_is_from": "Alexandria"}, {"formula": "SrCu7Al6", "space_group": "Cmcm", "share_of_atoms": 0.064, "formation_energy_eV_per_atom": -0.351, "structure_is_by_analogy": true}], "energy_above_that_mixture_meV_per_atom": 73}, "notes_on_the_results": {"notes": ["No lower state came from starting with parallel spins."]}, "run_times": {"relaxation_and_ground_state": ["The learned potential PET-MAD, first guess at the structure, which DFT may not use (22 atoms): 8 s on 4 vCPUs (AMD EPYC).", "r²SCAN single point, 2 runs (22 atoms): 44 s (108 k-points, light settings) and 50 s (3×3×3 k-mesh, spin-polarised) on 4 vCPUs (Intel Xeon).", "r²SCAN single point, 3 runs (22 atoms): from 12 s (108 k-points, spin-polarised, light settings) to 17 s (6×6×6 k-mesh) on 16 vCPUs (Intel Xeon), summing to 45 s.", "r²SCAN relaxation, 2 runs (22 atoms, 5 steps): 13 s (100 k-points) and 37 s (6×6×6 k-mesh) on 16 vCPUs (Intel Xeon).", "r²SCAN single point with band energies (22 atoms, 5×5×5 k-mesh, bands at 65 k-points): 28 s on 16 vCPUs (Intel Xeon).", "Together these used 40 vCPU-minutes."]}}